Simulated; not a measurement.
{"formula": "K3Sn2Br7", "space_group": "I4/mmm", "property": "spin–orbit splittings at the band edges", "method": {"name": "r²SCAN with spin–orbit coupling", "program": "dft", "known_error": "In our tests on 11 semiconductors with no atom heavier than tellurium, r²SCAN's split-off energies were typically 5% under the measured ones (in Carrier and Wei, arXiv:cond-mat/0403409), while its gaps are usually too narrow, and its spin splittings have had only one test against measurement (Sakano et al., arXiv:1205.3005)."}, "notes": ["The bands, and so the gap, were made self-consistent with spin–orbit coupling, with no atom moved.", "The crystal has an inversion, which with time reversal keeps every level twofold, so no band's spins are split.", "Coordinates of k are in the reciprocal axes of the conventional cell.", "The remaining notes are on the crystal's structure and ground state.", "With spin–orbit coupling a gap in r²SCAN+rVV10 is usually too narrow, so it needn't be nearer the real one than the gap without."], "caution": "The crystal's structure or ground state is in some doubt; see the notes after the results.", "values": {"r²SCAN_gap_without_the_coupling_eV": 0.98, "r²SCAN_gap_with_the_coupling_eV": 0.78, "valence_top_at": "zone-boundary point k = (0.5, 0.5, 0)", "conduction_bottom_at": "zone-boundary point k = (0.5, 0.5, 0)", "valence_spin_splitting_meV": 0, "valence_spin_splitting_coefficient_α_eV_Å": 0, "conduction_spin_splitting_meV": 0, "conduction_spin_splitting_coefficient_α_eV_Å": 0}, "structure": {"cell": {"a": 5.747, "c": 27.73}, "sites": [["K", "2a", 0, 0, 0], ["K", "4e", 0, 0, 0.1771], ["Sn", "4e", 0, 0, 0.3933], ["Br", "2b", 0, 0, 0.5], ["Br", "4e", 0, 0, 0.2915], ["Br", "8g", 0, 0.5, 0.1021]], "relaxed_in": "r²SCAN+rVV10", "starting_structure": "a calculated one from the Alexandria database"}, "ground_state": {"method": "r²SCAN+rVV10", "program": "dft", "energy_above_hull_meV_per_atom": 92, "magnetic_order": "none"}, "notes_on_the_results": {"notes": ["Without the coupling, the conduction edge at the zone-boundary point k = (0.5, 0.5, 0) has three levels within 236 meV. With it, the second pair of levels there lies 247 meV higher than the first, and the third 378 meV higher. The closest fit to one threefold level has a split-off energy of 270 meV. That doesn't count as a value, since without the coupling another level lies only 45 meV beyond them, and may be among those pairs.", "Without the coupling, the valence edge isn't a threefold level that lies clear of the other bands, so it gets no split-off energy.", "The remaining notes are on the crystal's structure and ground state.", "At its size, the gap in r²SCAN+rVV10 is typically 20 to 40% too narrow, by our tests, and can be under half the real one."]}, "run_times": {"this_property": ["r²SCAN single point, 2 runs (12 atoms): 10 s (25 k-points) and 18 s (100 k-points) on 4 vCPUs (Intel Xeon).", "r²SCAN single point with band energies, 4 runs (12 atoms, 25 k-points): from 15 s (bands at 7 k-points) to 32 s (bands at 39 k-points) on 4 vCPUs (Intel Xeon), summing to 81 s.", "r²SCAN+SOC single point with band energies (12 atoms, 25 k-points, with a search for the band edges over many further k-points): 18 s on 16 vCPUs (Intel Xeon).", "Together these used 12 vCPU-minutes."]}}